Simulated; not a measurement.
{"formula": "CdCN2", "space_group": "R-3m", "property": "surface energy and band edges", "of": {"face": "(0 1 -1 2)", "termination": "N, with CdC at 0.48 Å beneath it as cut"}, "method": {"name": "r²SCAN on a slab, with HSE06 for the band edges that are marked so", "program": "dft", "known_error": "In our tests on ten faces, ionisation energies were on average 0.4 eV off in HSE06 and 0.8 in r²SCAN, and up to 1.1 and 1.7 too low (MgO), and seven faces' affinities 0.3 and 0.4 eV off on average, and up to 0.9 and 1.2; the surface energy is untested."}, "notes": ["The band edges are the crystal's own, and leave out the face's states in the gap.", "The cut breaks 10.7 Cd–N (2.37 Å) bonds per nm², for the two new faces together.", "The slab is bare and stoichiometric. A learned potential (PET-OMat) chose its cut and starting positions, from which r²SCAN relaxed it, with its middle held. A reconstruction may have been missed.", "The remaining notes are on the crystal's structure and ground state.", "The gap in r²SCAN is typically 20 to 30% too narrow, by our tests."], "structure": {"cell": {"a": 3.547, "c": 14.548}, "sites": [["Cd", "3a", 0, 0, 0], ["C", "3b", 0, 0, 0.5], ["N", "6c", 0, 0, 0.4156]], "relaxed_in": "r²SCAN", "starting_structure": "a measured one from the Crystallography Open Database", "slab": {"atoms": 32, "thickness_A": 22.6, "surface_cell": {"a": 3.55, "b": 5.26, "gamma": 90.0}}}, "values": {"surface_energy_J_per_m2": 0.41, "ionisation_energy_eV": 5.26, "electron_affinity_eV": 2.48, "ionisation_energy_hse06_eV": 5.73, "electron_affinity_hse06_eV": 2.1, "gap_at_face_eV": 2.13, "filled_surface_states_above_valence_top_eV": 0.25, "empty_surface_states_below_conduction_bottom_eV": 0.4, "tensile_surface_stress_averaged_over_directions_N_per_m": 0.5, "outer_atoms_move_out_from_slab_middle_A": {"N": -0.13}}, "ground_state": {"method": "r²SCAN", "program": "dft", "energy_above_hull_meV_per_atom": 0, "magnetic_order": "none"}, "run_times": {"this_property": ["The learned potential PET-OMat, first guess at the structure, which DFT may not use (4 atoms): 9 s on 4 vCPUs (Intel Xeon).", "The learned potential PET-OMat, screening and relaxations of candidate slabs, 3 runs (at most 128 atoms): from 58 s (1 face) to 3.8 min (14 faces) on 16 vCPUs (Intel Xeon), summing to 5.8 min.", "r²SCAN relaxation in a fixed cell, 6 runs (cell with vacuum): from 22 s (40 atoms, 12 k-points, 3 steps) to 66 s (28 atoms, 12 k-points, 5 steps) on 16 vCPUs, summing to 3.6 min.", "r²SCAN single point, 9 runs: from 3 s (4 atoms, 216 k-points) to 23 s (28 atoms, 24 k-points, cell with vacuum) on 4 vCPUs, summing to 1.7 min.", "r²SCAN single point, 3 runs (cell with vacuum): from 8 s (32 atoms, 24 k-points) to 24 s (40 atoms, 16 k-points) on 16 vCPUs, summing to 44 s.", "r²SCAN single point with band energies, 3 runs (cell with vacuum): from 24 s (40 atoms, 24 k-points, bands at 28 k-points) to 47 s (40 atoms, 16 k-points, bands at 29 k-points) on 16 vCPUs, summing to 1.8 min.", "r²SCAN single point with band energies (4 atoms, 196 k-points, bands at 1 k-point): 2 s on 4 vCPUs (AMD EPYC).", "HSE06 single point with band energies (4 atoms, 196 k-points, bands at 2 k-points): 8 s on 16 vCPUs (AMD EPYC).", "HSE06 single point, 3 runs (cell with vacuum): from 1.7 min (24 atoms, 12 k-points) to 1.7 min (28 atoms, 8 k-points) on 16 vCPUs, summing to 5.2 min.", "Together these used 4.7 vCPU-hours.", "These runs were for 3 cuts of its faces together."]}}